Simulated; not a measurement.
{"material": "HfW₂ on Ge(110)", "family": "metallic compounds on silicon and germanium", "design": {"semiconductor": "Ge", "face": "(110)", "contact": "HfW2"}, "name": "HfW₂ on Ge(110)", "semiconductor": "Ge", "semiconductor_face": "(110)", "contact": "HfW2", "contact_structure": "relaxed from COD 1538989", "contact_space_group": "Fd-3m", "spin": "none, so any magnetic order is left out", "terminating_element": null, "segregated_element": null, "method": "Periodic cells of alternating semiconductor and contact, each with two interfaces and its own orientation of the contact, which takes the strain. The learned potential PET-MAD chose each cell's endings and arrangement. Our DFT code then relaxed all but the semiconductor's middle in r²SCAN (PAW, 480 eV). A barrier joins r²SCAN's Fermi level to the bulk's HSE06 band edges through the electrostatic potential in that middle, with spin–orbit coupling in the valence edge. It and the interface energy are means of the cell's two interfaces. The interface energy is against the bulk semiconductor and the strained contact, whose strain energy is the learned potential's, at the chemical potentials given, which are in the middle of any range that is left free, and against the pure element for any added atoms. That with no reservoir has each cell at the potentials that favour it least, of those that the two crystals allow. A relaxation has settled once its forces are under 0.12 eV/Å and the next step promises under 0.03 eV, or once they are under 0.35 eV/Å and two steps have gained under 0.03 eV.", "check_against_measurements": {"summary": "This method failed its comparison with measurements on such contacts. Against published barriers of 12 compound contacts on Si and Ge, half of them sputtered nitrides and most with one reading, it was 0.30 eV off (root mean square). The difference between two contacts was 0.36 eV off, which is worse than the 0.26 eV of predicting none, and had the right sign in only 7 of 18 pairs that differ by 0.2 eV or more. Three of the nitrides, including the worst miss, had an amorphous layer at the interface, which the calculation lacks, but it fails without them too. SiGe and interface energies are unchecked. So these values are this method's, and aren't known to be a real contact's.", "properties": {}}, "known_limit": "In the comparison with measurements, six of the seven contacts on Ge whose electron barriers were calculated under 0.35 eV measure 0.49 to 0.60 eV. So a low calculated electron barrier on Ge, or a high one for holes, is probably not a real contact's.", "notes": ["every interface is clean and at 0 K; the search lets the outer 3 to 4 Å of each crystal mix, which for a reactive metal can take up most or all of the contact, as that may be only 11 Å thick", "the search is short and can miss the lowest arrangement, and the barriers have no image lowering or band bending", "the k-mesh is shifted to leave out the zone's centre, so states at a band's very edge aren't sampled; a negative barrier means that the Fermi level lies in the band, and its size is rough", "VASP supplied the band edges' small steps from the k-mesh to the true extrema, and the spin–orbit shift"], "caution": "Some of these results are doubtful; see the notes after them.", "electron_barrier_eV": 0.47, "hole_barrier_eV": 0.18, "hse06_band_gap_eV": 0.65, "interface_energy_J_per_m2": 0.37, "interface_energy_with_no_reservoir_J_per_m2": 0.54, "values_are": "means over the cells", "cells_without_a_result": 0, "barrier_standard_error_eV": 0.08, "barrier_standard_error_is": "from the 0.14 eV by which such a contact's cells usually scatter", "chemical_potentials_against_the_elements_eV": {"Ge": 0.0, "Hf": -0.25, "W": -0.12}, "cells": [{"contact_face": "(100)", "contact_strains_percent": [5.8, -0.2], "area_angstrom2": 91.1, "formula": "Ge104Hf28W42", "electron_barrier_eV": 0.41, "hole_barrier_eV": 0.24, "interface_energy_J_per_m2": 0.43, "depth_of_the_deepest_atom_whose_bonding_differs_from_the_bulks_angstrom": 4.1, "k_mesh": [6, 2, 1], "largest_force_eV_per_angstrom": 0.041, "relaxation_settled": true, "thickest_mixed_layer_angstrom": 2.3, "contact_atoms": 70, "contact_atoms_over_3.6_angstrom_from_the_semiconductors": 42, "structure_from_the_learned_potential": {"lattice_angstrom": [[0.0, 5.676, 0.0], [-16.053, 0.0, 0.0], [1.341, -2.837, 39.429]], "species": ["W", "W", "W", "W", "W", "W", "Hf", "Hf", "Hf", "W", "W", "W", "W", "W", "W", "Hf", "Hf", "Hf", "Ge", "Ge", "Ge", "Ge", "Ge", "Hf", "Ge", "Ge", "Ge", "Ge", "Ge", "Hf", "Ge", "Ge", "Ge", "Ge", "Ge", "Ge", "Ge", "Ge", "Ge", "Ge", "Ge", "Ge", "Ge", "Ge", "Ge", "Ge", "Ge", "Ge", "Ge", "Ge", "Ge", "Ge", "Ge", "Ge", "Ge", "Ge", "Ge", "Ge", "Ge", "Ge", "Ge", "Ge", "Ge", "Ge", "Ge", "Ge", "Ge", "Ge", "Ge", "Ge", "Ge", "Ge", "Ge", "Ge", "Ge", "Ge", "Ge", "Ge", "Ge", "Ge", "Ge", "Ge", "Ge", "Ge", "Ge", "Ge", "Ge", "Ge", "Ge", "Ge", "Ge", "Ge", "Ge", "Ge", "Ge", "Ge", "Ge", "Ge", "Ge", "Ge", "Ge", "Ge", "Ge", "Ge", "Ge", "Ge", "Ge", "Ge", "Ge", "Ge", "Ge", "Ge", "Ge", "Ge", "Hf", "Ge", "Ge", "Ge", "Ge", "Ge", "Hf", "Ge", "Ge", "Ge", "Ge", "Ge", "Hf", "Hf", "Hf", "W", "W", "W", "W", "W", "W", "Hf", "Hf", "Hf", "W", "W", "W", "W", "W", "W", "Hf", "Hf", "Hf", "W", "W", "W", "W", "W", "W", "Hf", "Hf", "Hf", "W", "W", "W", "W", "W", "W", "Hf", "Hf", "Hf", "W", "W", "W", "W", "W", "W", "Hf", "Hf", "Hf"], "cartesian_positions_angstrom": [[-12.017, 5.151, -16.008], [-1.33, 5.196, -16.001], [-1.32, 2.331, -16.002], [-6.665, 2.323, -15.991], [-6.655, 5.188, -15.989], [-12.025, 2.307, -15.975], [-14.705, 0.951, -15.164], [-9.332, 0.932, -15.121], [-3.994, 1.009, -15.104], [-0.005, 3.763, -14.158], [-2.685, 3.79, -14.142], [-7.991, 3.754, -14.14], [-5.321, 3.781, -14.12], [-10.653, 3.686, -14.116], [-13.363, 3.703, -14.104], [-12.028, 0.743, -13.359], [-1.315, 0.945, -13.307], [-6.669, 0.906, -13.299], [-14.712, 5.458, -12.679], [-3.99, 5.473, -12.623], [-9.355, 5.372, -12.573], [-9.215, 2.259, -12.385], [-14.816, 2.277, -12.397], [-4.016, 2.5, -11.922], [-1.432, 3.632, -11.862], [-11.915, 3.21, -11.901], [-6.639, 3.611, -11.816], [-11.88, 0.896, -10.634], [-0.251, 5.262, -10.318], [-13.622, 4.517, -10.367], [-7.996, 5.422, -10.279], [-6.032, 1.348, -10.2], [-2.01, 1.352, -10.188], [-4.021, 5.477, -10.08], [-9.686, 1.629, -9.945], [-14.235, 1.558, -9.915], [-12.022, 4.435, -8.152], [-6.058, 2.746, -8.094], [-0.076, 4.273, -8.014], [-1.977, 2.725, -8.085], [-7.981, 4.288, -8.047], [-4.01, 4.138, -8.009], [-10.028, 2.976, -7.958], [-14.063, 2.958, -7.901], [-14.047, 1.419, -6.02], [-10.033, 1.419, -6.02], [-6.02, 1.419, -6.02], [-2.007, 1.419, -6.02], [-12.04, 0.0, -6.02], [-8.027, 0.0, -6.02], [-4.013, 0.0, -6.02], [0.0, 0.0, -6.02], [-12.04, 4.257, -4.013], [-8.027, 4.257, -4.013], [-4.013, 4.257, -4.013], [0.0, 4.257, -4.013], [-10.033, 2.838, -4.013], [-6.02, 2.838, -4.013], [-2.007, 2.838, -4.013], [-14.047, 2.838, -4.013], [-10.033, 1.419, -2.007], [-6.02, 1.419, -2.007], [-2.007, 1.419, -2.007], [-14.047, 1.419, -2.007], [-8.027, 0.0, -2.007], [-4.013, 0.0, -2.007], [0.0, 0.0, -2.007], [-12.04, 0.0, -2.007], [-8.027, 4.257, 0.0], [-4.013, 4.257, 0.0], [0.0, 4.257, 0.0], [-12.04, 4.257, 0.0], [-6.02, 2.838, 0.0], [-2.007, 2.838, 0.0], [-14.047, 2.838, 0.0], [-10.033, 2.838, 0.0], [-6.02, 1.419, 2.007], [-2.007, 1.419, 2.007], [-14.047, 1.419, 2.007], [-10.033, 1.419, 2.007], [-4.013, 0.0, 2.007], [0.0, 0.0, 2.007], [-12.04, 0.0, 2.007], [-8.027, 0.0, 2.007], [-4.013, 4.257, 4.013], [0.0, 4.257, 4.013], [-12.04, 4.257, 4.013], [-8.027, 4.257, 4.013], [-2.007, 2.838, 4.013], [-14.047, 2.838, 4.013], [-10.033, 2.838, 4.013], [-6.02, 2.838, 4.013], [-2.007, 1.419, 6.02], [-14.047, 1.419, 6.02], [-10.033, 1.419, 6.02], [-6.02, 1.419, 6.02], [0.0, 0.0, 6.02], [-12.04, 0.0, 6.02], [-8.027, 0.0, 6.02], [-4.013, 0.0, 6.02], [-2.027, 2.964, 7.898], [-14.043, 2.978, 7.955], [-8.025, 4.128, 8.004], [-11.994, 4.283, 8.045], [-5.992, 2.718, 8.088], [-4.096, 4.27, 8.011], [-10.074, 2.736, 8.102], [-16.036, 4.436, 8.151], [-2.183, 1.559, 9.911], [-13.691, 1.634, 9.94], [-8.027, 5.462, 10.075], [-6.023, 1.34, 10.186], [-10.035, 1.328, 10.203], [-12.013, 5.42, 10.275], [-1.571, 4.518, 10.376], [-4.251, 5.263, 10.306], [-15.882, 0.901, 10.632], [-10.638, 3.616, 11.812], [-15.907, 3.224, 11.902], [-5.43, 3.639, 11.859], [-8.018, 2.502, 11.921], [-2.766, 2.28, 12.395], [-13.22, 2.256, 12.384], [-13.349, 5.368, 12.569], [-7.994, 5.472, 12.622], [-2.665, 5.461, 12.679], [-10.67, 0.913, 13.301], [-5.322, 0.953, 13.307], [0.025, 0.746, 13.357], [-1.312, 3.705, 14.1], [-14.652, 3.687, 14.116], [-9.324, 3.783, 14.12], [-11.989, 3.752, 14.14], [-6.688, 3.792, 14.139], [-4.009, 3.768, 14.155], [-7.999, 1.01, 15.104], [-13.333, 0.93, 15.123], [-2.655, 0.958, 15.162], [0.026, 2.309, 15.974], [-10.658, 5.185, 15.993], [-10.668, 2.321, 15.995], [-5.325, 2.336, 16.001], [-5.337, 5.202, 15.999], [0.033, 5.153, 16.006], [-8.001, 3.785, 16.916], [-2.645, 3.773, 16.902], [-13.344, 3.757, 16.9], [-6.665, 0.936, 17.862], [-1.31, 0.918, 17.854], [-12.01, 0.917, 17.856], [-3.988, 0.931, 17.863], [-14.684, 0.909, 17.848], [-9.333, 0.928, 17.862], [-5.328, 3.77, 18.78], [0.028, 3.758, 18.762], [-10.674, 3.759, 18.779], [-2.651, 5.184, 19.712], [-13.346, 5.173, 19.71], [-8.001, 5.182, 19.721], [-2.648, 2.349, 19.714], [-13.353, 2.335, 19.71], [-7.998, 2.343, 19.723], [-5.326, 0.93, 20.66], [0.024, 0.926, 20.648], [-10.676, 0.918, 20.665], [-3.986, 3.772, 21.572], [-14.691, 3.761, 21.561], [-9.337, 3.751, 21.58], [-1.315, 3.772, 21.567], [-12.015, 3.749, 21.571], [-6.664, 3.762, 21.578], [-2.654, 0.947, 22.515], [-13.352, 0.929, 22.524], [-8.001, 0.923, 22.532]]}, "structure_relaxed_in_r2scan": {"lattice_angstrom": [[0.0, 5.676, 0.0], [-16.053, 0.0, 0.0], [1.34, -2.822, 39.356]], "species": ["W", "W", "W", "W", "W", "W", "Hf", "Hf", "Hf", "W", "W", "W", "W", "W", "W", "Hf", "Hf", "Hf", "Ge", "Ge", "Ge", "Ge", "Ge", "Hf", "Ge", "Ge", "Ge", "Ge", "Ge", "Hf", "Ge", "Ge", "Ge", "Ge", "Ge", "Ge", "Ge", "Ge", "Ge", "Ge", "Ge", "Ge", "Ge", "Ge", "Ge", "Ge", "Ge", "Ge", "Ge", "Ge", "Ge", "Ge", "Ge", "Ge", "Ge", "Ge", "Ge", "Ge", "Ge", "Ge", "Ge", "Ge", "Ge", "Ge", "Ge", "Ge", "Ge", "Ge", "Ge", "Ge", "Ge", "Ge", "Ge", "Ge", "Ge", "Ge", "Ge", "Ge", "Ge", "Ge", "Ge", "Ge", "Ge", "Ge", "Ge", "Ge", "Ge", "Ge", "Ge", "Ge", "Ge", "Ge", "Ge", "Ge", "Ge", "Ge", "Ge", "Ge", "Ge", "Ge", "Ge", "Ge", "Ge", "Ge", "Ge", "Ge", "Ge", "Ge", "Ge", "Ge", "Ge", "Ge", "Ge", "Ge", "Hf", "Ge", "Ge", "Ge", "Ge", "Ge", "Hf", "Ge", "Ge", "Ge", "Ge", "Ge", "Hf", "Hf", "Hf", "W", "W", "W", "W", "W", "W", "Hf", "Hf", "Hf", "W", "W", "W", "W", "W", "W", "Hf", "Hf", "Hf", "W", "W", "W", "W", "W", "W", "Hf", "Hf", "Hf", "W", "W", "W", "W", "W", "W", "Hf", "Hf", "Hf", "W", "W", "W", "W", "W", "W", "Hf", "Hf", "Hf"], "cartesian_positions_angstrom": [[-12.003, 5.126, -15.991], [-1.324, 5.155, -15.989], [-1.311, 2.306, -15.992], [-6.656, 2.297, -15.994], [-6.639, 5.148, -15.986], [-12.016, 2.303, -15.971], [-14.689, 0.95, -15.164], [-9.309, 0.906, -15.132], [-3.994, 0.95, -15.104], [0.002, 3.732, -14.146], [-2.68, 3.725, -14.143], [-7.967, 3.712, -14.139], [-5.307, 3.71, -14.123], [-10.62, 3.685, -14.124], [-13.383, 3.695, -14.095], [-12.002, 0.703, -13.394], [-1.32, 0.937, -13.349], [-6.659, 0.906, -13.321], [-14.77, 5.423, -12.636], [-3.983, 5.375, -12.598], [-9.274, 5.322, -12.541], [-9.248, 2.227, -12.398], [-14.77, 2.265, -12.373], [-4.008, 2.313, -11.972], [-1.495, 3.583, -11.851], [-11.925, 3.196, -11.904], [-6.552, 3.625, -11.807], [-11.894, 0.876, -10.666], [-0.309, 5.168, -10.276], [-13.638, 4.488, -10.372], [-8.005, 5.451, -10.206], [-6.104, 1.425, -10.205], [-1.92, 1.38, -10.19], [-4.032, 5.635, -10.085], [-9.705, 1.616, -9.95], [-14.202, 1.528, -9.891], [-12.018, 4.448, -8.132], [-6.063, 2.77, -8.088], [-0.052, 4.235, -7.972], [-1.98, 2.738, -8.084], [-7.992, 4.277, -8.014], [-4.013, 4.18, -8.038], [-10.041, 2.962, -7.965], [-14.014, 2.955, -7.891], [-14.047, 1.419, -6.02], [-10.033, 1.419, -6.02], [-6.02, 1.419, -6.02], [-2.007, 1.419, -6.02], [-12.04, 0.0, -6.02], [-8.027, 0.0, -6.02], [-4.013, 0.0, -6.02], [0.0, 0.0, -6.02], [-12.04, 4.257, -4.013], [-8.027, 4.257, -4.013], [-4.013, 4.257, -4.013], [0.0, 4.257, -4.013], [-10.033, 2.838, -4.013], [-6.02, 2.838, -4.013], [-2.007, 2.838, -4.013], [-14.047, 2.838, -4.013], [-10.033, 1.419, -2.007], [-6.02, 1.419, -2.007], [-2.007, 1.419, -2.007], [-14.047, 1.419, -2.007], [-8.027, 0.0, -2.007], [-4.013, 0.0, -2.007], [0.0, 0.0, -2.007], [-12.04, 0.0, -2.007], [-8.027, 4.257, 0.0], [-4.013, 4.257, 0.0], [0.0, 4.257, 0.0], [-12.04, 4.257, 0.0], [-6.02, 2.838, 0.0], [-2.007, 2.838, 0.0], [-14.047, 2.838, 0.0], [-10.033, 2.838, 0.0], [-6.02, 1.419, 2.007], [-2.007, 1.419, 2.007], [-14.047, 1.419, 2.007], [-10.033, 1.419, 2.007], [-4.013, 0.0, 2.007], [0.0, 0.0, 2.007], [-12.04, 0.0, 2.007], [-8.027, 0.0, 2.007], [-4.013, 4.257, 4.013], [0.0, 4.257, 4.013], [-12.04, 4.257, 4.013], [-8.027, 4.257, 4.013], [-2.007, 2.838, 4.013], [-14.047, 2.838, 4.013], [-10.033, 2.838, 4.013], [-6.02, 2.838, 4.013], [-2.007, 1.419, 6.02], [-14.047, 1.419, 6.02], [-10.033, 1.419, 6.02], [-6.02, 1.419, 6.02], [0.0, 0.0, 6.02], [-12.04, 0.0, 6.02], [-8.027, 0.0, 6.02], [-4.013, 0.0, 6.02], [-1.974, 2.956, 7.891], [-14.056, 2.963, 7.967], [-8.028, 4.18, 8.038], [-12.007, 4.279, 8.016], [-5.995, 2.737, 8.085], [-4.067, 4.235, 7.971], [-10.078, 2.77, 8.091], [-16.033, 4.449, 8.132], [-2.159, 1.533, 9.894], [-13.719, 1.622, 9.958], [-8.046, 5.632, 10.091], [-5.935, 1.38, 10.192], [-10.116, 1.427, 10.21], [-12.02, 5.457, 10.208], [-1.596, 4.491, 10.378], [-4.318, 5.171, 10.274], [-15.906, 0.882, 10.678], [-10.566, 3.629, 11.817], [-15.934, 3.206, 11.912], [-5.508, 3.59, 11.852], [-8.02, 2.32, 11.977], [-2.727, 2.274, 12.379], [-13.259, 2.236, 12.407], [-13.282, 5.33, 12.549], [-7.994, 5.382, 12.606], [-2.723, 5.434, 12.642], [-10.67, 0.915, 13.333], [-5.332, 0.944, 13.352], [0.042, 0.713, 13.405], [-1.341, 3.704, 14.105], [-14.632, 3.696, 14.133], [-9.319, 3.718, 14.132], [-11.977, 3.722, 14.15], [-6.691, 3.732, 14.147], [-4.011, 3.742, 14.146], [-8.005, 0.959, 15.112], [-13.322, 0.918, 15.143], [-2.648, 0.962, 15.17], [0.023, 2.316, 15.979], [-10.653, 5.157, 16.0], [-10.665, 2.307, 16.004], [-5.321, 2.318, 16.0], [-5.337, 5.168, 15.992], [0.043, 5.139, 16.001], [-7.998, 3.764, 16.91], [-2.639, 3.762, 16.887], [-13.342, 3.742, 16.895], [-6.66, 0.908, 17.847], [-1.3, 0.902, 17.844], [-12.003, 0.902, 17.849], [-3.987, 0.912, 17.847], [-14.681, 0.901, 17.838], [-9.328, 0.904, 17.851], [-5.318, 3.746, 18.737], [0.035, 3.745, 18.729], [-10.671, 3.743, 18.748], [-2.641, 5.17, 19.676], [-13.347, 5.164, 19.684], [-7.992, 5.162, 19.689], [-2.645, 2.331, 19.676], [-13.344, 2.324, 19.683], [-7.993, 2.327, 19.689], [-5.32, 0.907, 20.624], [0.031, 0.913, 20.622], [-10.667, 0.904, 20.637], [-3.977, 3.748, 21.518], [-14.689, 3.751, 21.513], [-9.331, 3.74, 21.527], [-1.308, 3.751, 21.513], [-12.003, 3.739, 21.521], [-6.652, 3.742, 21.522], [-2.647, 0.932, 22.454], [-13.342, 0.926, 22.473], [-7.993, 0.907, 22.475]]}}, {"contact_face": "(100)", "contact_strains_percent": [5.8, -0.2], "area_angstrom2": 91.1, "formula": "Ge120Hf26W42", "electron_barrier_eV": 0.55, "hole_barrier_eV": 0.1, "interface_energy_J_per_m2": 0.52, "rough_electron_barriers_at_the_semiconductors_upper_and_lower_faces_from_the_field_in_its_middle_eV": [0.71, 0.39], "k_mesh": [4, 2, 1], "largest_force_eV_per_angstrom": 0.093, "relaxation_settled": true, "thickest_mixed_layer_angstrom": 1.2, "contact_atoms": 68, "contact_atoms_over_3.6_angstrom_from_the_semiconductors": 42, "structure_from_the_learned_potential": {"lattice_angstrom": [[-8.027, 0.0, 0.0], [-4.013, -11.351, 0.0], [-1.984, -2.084, 43.229]], "species": ["W", "W", "W", "W", "W", "W", "Hf", "Hf", "Hf", "W", "W", "W", "W", "W", "W", "Hf", "Hf", "Hf", "Ge", "Ge", "Ge", "Ge", "Ge", "Ge", "Ge", "Hf", "Ge", "Ge", "Ge", "Ge", "Ge", "Ge", "Ge", "Ge", "Ge", "Ge", "Ge", "Ge", "Ge", "Ge", "Ge", "Ge", "Ge", "Ge", "Ge", "Ge", "Ge", "Ge", "Ge", "Ge", "Ge", "Ge", "Ge", "Ge", "Ge", "Ge", "Ge", "Ge", "Ge", "Ge", "Ge", "Ge", "Ge", "Ge", "Ge", "Ge", "Ge", "Ge", "Ge", "Ge", "Ge", "Ge", "Ge", "Ge", "Ge", "Ge", "Ge", "Ge", "Ge", "Ge", "Ge", "Ge", "Ge", "Ge", "Ge", "Ge", "Ge", "Ge", "Ge", "Ge", "Ge", "Ge", "Ge", "Ge", "Ge", "Ge", "Ge", "Ge", "Ge", "Ge", "Ge", "Ge", "Ge", "Ge", "Ge", "Ge", "Ge", "Ge", "Ge", "Ge", "Ge", "Ge", "Ge", "Ge", "Ge", "Ge", "Ge", "Ge", "Ge", "Ge", "Ge", "Ge", "Ge", "Ge", "Ge", "Ge", "Ge", "Ge", "Ge", "Ge", "Ge", "Hf", "Ge", "Ge", "Ge", "Ge", "Ge", "Ge", "Ge", "Ge", "Hf", "Hf", "Hf", "W", "W", "W", "W", "W", "W", "Hf", "Hf", "Hf", "W", "W", "W", "W", "W", "W", "Hf", "Hf", "Hf", "W", "W", "W", "W", "W", "W", "Hf", "Hf", "Hf", "W", "W", "W", "W", "W", "W", "Hf", "Hf", "Hf", "W", "W", "W", "W", "W", "W", "Hf", "Hf", "Hf"], "cartesian_positions_angstrom": [[-8.116, -3.62, -18.018], [-6.114, -5.513, -18.009], [-2.118, -1.673, -18.002], [-4.093, -7.428, -17.967], [-8.137, -11.161, -17.946], [-10.126, -9.281, -17.93], [-5.043, -2.699, -17.19], [-9.111, -6.459, -17.132], [-5.11, -10.237, -17.054], [-4.055, -5.471, -16.271], [-2.168, -3.59, -16.259], [-8.149, -1.736, -16.119], [-6.081, -7.424, -16.073], [-10.215, -11.17, -16.065], [-8.111, -9.273, -16.006], [-7.064, -4.56, -15.352], [-3.17, -0.773, -15.238], [-3.141, -8.334, -15.194], [-5.933, -2.021, -14.771], [-2.085, -5.622, -14.591], [-8.16, -7.127, -14.474], [-6.016, -9.448, -14.344], [-4.219, -11.218, -14.314], [-5.086, -6.116, -14.002], [-9.035, -3.286, -13.963], [-3.966, -3.569, -13.934], [-9.204, -10.312, -13.832], [-4.019, -0.993, -12.335], [-5.99, -2.588, -12.169], [-10.045, -8.71, -12.063], [-4.115, -7.271, -12.058], [-8.007, -1.084, -12.042], [-8.053, -7.28, -12.011], [-6.081, -8.71, -11.943], [-2.02, -2.544, -11.867], [-5.998, -4.179, -10.181], [-7.989, -5.65, -10.151], [-4.0, -5.67, -10.145], [-1.973, -4.246, -10.08], [-4.035, -0.014, -10.032], [-10.046, -9.93, -9.949], [-6.04, -9.999, -9.913], [-4.0, -11.311, -9.898], [-8.013, -7.032, -8.074], [-4.014, -7.045, -8.068], [-6.019, -2.89, -8.058], [-4.027, -1.454, -8.038], [-2.013, -2.875, -8.033], [-10.02, -8.457, -8.007], [-6.024, -8.476, -8.008], [-8.022, -1.469, -7.994], [-10.033, -9.932, -6.02], [-6.02, -9.932, -6.02], [-6.02, -4.257, -6.02], [-2.007, -4.257, -6.02], [-8.027, -5.676, -6.02], [-4.013, -5.676, -6.02], [-8.027, -11.351, -6.02], [-4.013, -11.351, -6.02], [-8.027, -7.095, -4.013], [-4.013, -7.095, -4.013], [-4.013, -1.419, -4.013], [-8.027, -1.419, -4.013], [-6.02, -2.838, -4.013], [-2.007, -2.838, -4.013], [-6.02, -8.514, -4.013], [-10.033, -8.514, -4.013], [-6.02, -4.257, -2.007], [-2.007, -4.257, -2.007], [-6.02, -9.932, -2.007], [-10.033, -9.932, -2.007], [-8.027, -11.351, -2.007], [-4.013, -11.351, -2.007], [-4.013, -5.676, -2.007], [-8.027, -5.676, -2.007], [-4.013, -1.419, 0.0], [-8.027, -1.419, 0.0], [-4.013, -7.095, 0.0], [-8.027, -7.095, 0.0], [-6.02, -8.514, 0.0], [-10.033, -8.514, 0.0], [-2.007, -2.838, 0.0], [-6.02, -2.838, 0.0], [-6.02, -9.932, 2.007], [-10.033, -9.932, 2.007], [-2.007, -4.257, 2.007], [-6.02, -4.257, 2.007], [-4.013, -5.676, 2.007], [-8.027, -5.676, 2.007], [-4.013, -11.351, 2.007], [-8.027, -11.351, 2.007], [-4.013, -7.095, 4.013], [-8.027, -7.095, 4.013], [-8.027, -1.419, 4.013], [-4.013, -1.419, 4.013], [-2.007, -2.838, 4.013], [-6.02, -2.838, 4.013], [-10.033, -8.514, 4.013], [-6.02, -8.514, 4.013], [-2.007, -4.257, 6.02], [-6.02, -4.257, 6.02], [-10.033, -9.932, 6.02], [-6.02, -9.932, 6.02], [-4.013, -11.351, 6.02], [-8.027, -11.351, 6.02], [-8.027, -5.676, 6.02], [-4.013, -5.676, 6.02], [-10.038, -8.411, 7.948], [-4.046, -1.504, 7.964], [-6.006, -8.482, 8.016], [-8.011, -1.484, 8.019], [-8.003, -7.031, 8.056], [-4.027, -7.026, 8.057], [-2.013, -2.878, 8.058], [-6.032, -2.952, 8.163], [-10.046, -9.969, 9.781], [-8.057, -11.308, 9.816], [-6.027, -9.991, 9.946], [-7.978, -0.019, 9.977], [-7.933, -5.65, 10.122], [-4.113, -5.635, 10.146], [-1.976, -4.273, 10.172], [-6.03, -4.077, 10.469], [-4.123, -1.218, 11.831], [-10.094, -8.767, 11.839], [-1.858, -2.172, 11.865], [-4.063, -7.39, 11.928], [-8.156, -7.303, 11.936], [-6.055, -8.806, 12.074], [-7.633, -1.146, 12.166], [-3.067, -4.37, 12.617], [-5.576, -3.063, 13.174], [-5.004, -10.585, 13.646], [-9.212, -6.088, 13.775], [-4.211, -0.067, 14.098], [-9.984, -9.593, 14.198], [-5.992, -5.675, 14.248], [-8.025, -3.685, 14.324], [-2.058, -2.228, 14.395], [-4.166, -7.352, 14.405], [-7.046, -8.494, 14.992], [-7.116, -0.94, 15.1], [-3.187, -4.744, 15.29], [-2.159, -0.033, 15.862], [-4.043, -9.481, 15.874], [-10.054, -7.566, 15.899], [-4.15, -1.929, 15.938], [-8.031, -5.673, 16.051], [-6.086, -3.775, 16.073], [-9.08, -10.428, 16.86], [-1.062, -2.864, 16.961], [-5.104, -6.651, 16.961], [-6.087, -9.489, 17.738], [-0.091, -0.009, 17.764], [-8.073, -7.627, 17.791], [-6.113, -1.858, 17.836], [-2.066, -5.705, 17.847], [-4.079, -3.795, 17.88], [-3.081, -0.952, 18.703], [-3.073, -8.548, 18.689], [-7.087, -4.749, 18.76], [-2.071, -3.795, 19.684], [-6.092, 0.004, 19.656], [-6.09, -7.612, 19.661], [-4.081, -5.715, 19.682], [-8.105, -1.886, 19.672], [-8.093, -9.494, 19.642], [-5.087, -2.842, 20.607], [-5.088, -10.428, 20.578], [-9.097, -6.657, 20.591], [-8.1, -3.791, 21.529], [-4.081, -0.015, 21.526], [-4.082, -7.61, 21.514], [-6.09, -5.698, 21.522], [-2.076, -1.895, 21.532], [-10.1, -9.49, 21.523], [-7.095, -0.956, 22.474], [-7.093, -8.551, 22.453], [-3.078, -4.743, 22.453], [-6.097, -3.777, 23.371], [-2.077, -0.025, 23.406], [-10.104, -7.603, 23.378], [-8.099, -5.697, 23.363], [-4.085, -1.888, 23.403], [-4.08, -9.501, 23.388], [-1.072, -2.852, 24.346], [-9.1, -10.441, 24.362], [-5.077, -6.651, 24.268]]}, "structure_relaxed_in_r2scan": {"lattice_angstrom": [[-8.027, 0.0, 0.0], [-4.013, -11.351, 0.0], [-1.97, -2.106, 43.219]], "species": ["W", "W", "W", "W", "W", "W", "Hf", "Hf", "Hf", "W", "W", "W", "W", "W", "W", "Hf", "Hf", "Hf", "Ge", "Ge", "Ge", "Ge", "Ge", "Ge", "Ge", "Hf", "Ge", "Ge", "Ge", "Ge", "Ge", "Ge", "Ge", "Ge", "Ge", "Ge", "Ge", "Ge", "Ge", "Ge", "Ge", "Ge", "Ge", "Ge", "Ge", "Ge", "Ge", "Ge", "Ge", "Ge", "Ge", "Ge", "Ge", "Ge", "Ge", "Ge", "Ge", "Ge", "Ge", "Ge", "Ge", "Ge", "Ge", "Ge", "Ge", "Ge", "Ge", "Ge", "Ge", "Ge", "Ge", "Ge", "Ge", "Ge", "Ge", "Ge", "Ge", "Ge", "Ge", "Ge", "Ge", "Ge", "Ge", "Ge", "Ge", "Ge", "Ge", "Ge", "Ge", "Ge", "Ge", "Ge", "Ge", "Ge", "Ge", "Ge", "Ge", "Ge", "Ge", "Ge", "Ge", "Ge", "Ge", "Ge", "Ge", "Ge", "Ge", "Ge", "Ge", "Ge", "Ge", "Ge", "Ge", "Ge", "Ge", "Ge", "Ge", "Ge", "Ge", "Ge", "Ge", "Ge", "Ge", "Ge", "Ge", "Ge", "Ge", "Ge", "Ge", "Ge", "Ge", "Hf", "Ge", "Ge", "Ge", "Ge", "Ge", "Ge", "Ge", "Ge", "Hf", "Hf", "Hf", "W", "W", "W", "W", "W", "W", "Hf", "Hf", "Hf", "W", "W", "W", "W", "W", "W", "Hf", "Hf", "Hf", "W", "W", "W", "W", "W", "W", "Hf", "Hf", "Hf", "W", "W", "W", "W", "W", "W", "Hf", "Hf", "Hf", "W", "W", "W", "W", "W", "W", "Hf", "Hf", "Hf"], "cartesian_positions_angstrom": [[-8.123, -3.599, -18.004], [-6.118, -5.503, -18.008], [-2.111, -1.654, -17.983], [-4.102, -7.395, -17.967], [-8.14, -11.133, -17.94], [-10.129, -9.273, -17.919], [-5.022, -2.69, -17.216], [-9.127, -6.416, -17.131], [-5.107, -10.218, -17.079], [-4.057, -5.434, -16.272], [-2.193, -3.551, -16.221], [-8.147, -1.733, -16.102], [-6.081, -7.413, -16.071], [-10.214, -11.18, -16.058], [-8.118, -9.226, -16.021], [-7.036, -4.545, -15.37], [-3.237, -0.716, -15.246], [-3.115, -8.307, -15.231], [-5.922, -2.029, -14.798], [-2.146, -5.613, -14.506], [-8.154, -7.1, -14.467], [-6.024, -9.438, -14.342], [-4.242, -11.229, -14.303], [-5.026, -6.131, -14.011], [-9.004, -3.356, -13.951], [-3.923, -3.526, -13.88], [-9.248, -10.272, -13.841], [-3.986, -1.041, -12.361], [-5.996, -2.656, -12.173], [-10.057, -8.712, -12.022], [-4.108, -7.259, -12.024], [-7.98, -1.095, -12.037], [-8.071, -7.295, -12.015], [-6.076, -8.701, -11.955], [-1.973, -2.552, -11.873], [-6.02, -4.191, -10.155], [-8.007, -5.656, -10.161], [-4.014, -5.664, -10.111], [-1.985, -4.24, -10.068], [-4.037, -0.062, -10.045], [-10.03, -9.948, -9.923], [-6.049, -10.021, -9.936], [-3.99, -11.322, -9.892], [-8.006, -7.033, -8.073], [-4.012, -7.062, -8.056], [-6.024, -2.886, -8.046], [-4.029, -1.463, -8.031], [-2.016, -2.873, -8.024], [-10.007, -8.459, -8.002], [-6.028, -8.489, -8.024], [-8.026, -1.474, -7.988], [-10.033, -9.932, -6.02], [-6.02, -9.932, -6.02], [-6.02, -4.257, -6.02], [-2.007, -4.257, -6.02], [-8.027, -5.676, -6.02], [-4.013, -5.676, -6.02], [-8.027, -11.351, -6.02], [-4.013, -11.351, -6.02], [-8.027, -7.095, -4.013], [-4.013, -7.095, -4.013], [-4.013, -1.419, -4.013], [-8.027, -1.419, -4.013], [-6.02, -2.838, -4.013], [-2.007, -2.838, -4.013], [-6.02, -8.514, -4.013], [-10.033, -8.514, -4.013], [-6.02, -4.257, -2.007], [-2.007, -4.257, -2.007], [-6.02, -9.932, -2.007], [-10.033, -9.932, -2.007], [-8.027, -11.351, -2.007], [-4.013, -11.351, -2.007], [-4.013, -5.676, -2.007], [-8.027, -5.676, -2.007], [-4.013, -1.419, 0.0], [-8.027, -1.419, 0.0], [-4.013, -7.095, 0.0], [-8.027, -7.095, 0.0], [-6.02, -8.514, 0.0], [-10.033, -8.514, 0.0], [-2.007, -2.838, 0.0], [-6.02, -2.838, 0.0], [-6.02, -9.932, 2.007], [-10.033, -9.932, 2.007], [-2.007, -4.257, 2.007], [-6.02, -4.257, 2.007], [-4.013, -5.676, 2.007], [-8.027, -5.676, 2.007], [-4.013, -11.351, 2.007], [-8.027, -11.351, 2.007], [-4.013, -7.095, 4.013], [-8.027, -7.095, 4.013], [-8.027, -1.419, 4.013], [-4.013, -1.419, 4.013], [-2.007, -2.838, 4.013], [-6.02, -2.838, 4.013], [-10.033, -8.514, 4.013], [-6.02, -8.514, 4.013], [-2.007, -4.257, 6.02], [-6.02, -4.257, 6.02], [-10.033, -9.932, 6.02], [-6.02, -9.932, 6.02], [-4.013, -11.351, 6.02], [-8.027, -11.351, 6.02], [-8.027, -5.676, 6.02], [-4.013, -5.676, 6.02], [-10.031, -8.419, 7.949], [-4.035, -1.501, 7.972], [-6.033, -8.487, 8.01], [-8.018, -1.482, 8.025], [-8.017, -7.023, 8.046], [-4.034, -7.074, 7.984], [-2.01, -2.884, 8.064], [-6.028, -2.941, 8.152], [-10.059, -9.97, 9.788], [-8.06, -11.315, 9.844], [-6.039, -9.965, 9.959], [-8.001, -0.009, 9.98], [-7.95, -5.598, 10.071], [-4.114, -5.639, 9.982], [-2.014, -4.231, 10.214], [-6.013, -4.074, 10.45], [-4.186, -1.219, 11.878], [-10.053, -8.754, 11.849], [-1.939, -2.248, 11.911], [-4.01, -7.322, 11.864], [-8.144, -7.251, 11.888], [-6.058, -8.712, 12.072], [-7.76, -1.066, 12.208], [-3.271, -4.889, 12.72], [-5.522, -3.159, 13.227], [-5.029, -10.532, 13.676], [-9.15, -6.134, 13.828], [-4.175, -0.059, 14.128], [-9.966, -9.593, 14.207], [-5.998, -5.697, 14.337], [-8.017, -3.732, 14.317], [-2.072, -2.285, 14.419], [-4.126, -7.323, 14.447], [-6.995, -8.504, 15.07], [-7.134, -0.949, 15.126], [-3.131, -4.754, 15.419], [-2.121, -0.055, 15.892], [-4.022, -9.464, 15.912], [-10.043, -7.608, 15.952], [-4.144, -1.946, 15.961], [-8.024, -5.696, 16.112], [-6.087, -3.78, 16.102], [-9.068, -10.434, 16.908], [-1.042, -2.871, 17.016], [-5.111, -6.636, 17.053], [-6.073, -9.508, 17.782], [-0.08, -0.003, 17.802], [-8.062, -7.619, 17.843], [-6.103, -1.869, 17.86], [-2.052, -5.722, 17.918], [-4.084, -3.793, 17.935], [-3.068, -0.947, 18.718], [-3.067, -8.559, 18.718], [-7.076, -4.752, 18.814], [-2.064, -3.797, 19.727], [-6.082, -0.0, 19.675], [-6.082, -7.625, 19.701], [-4.073, -5.709, 19.729], [-8.088, -1.884, 19.703], [-8.085, -9.501, 19.672], [-5.078, -2.835, 20.633], [-5.08, -10.432, 20.597], [-9.094, -6.666, 20.622], [-8.09, -3.79, 21.55], [-4.074, -0.018, 21.546], [-4.073, -7.619, 21.533], [-6.086, -5.699, 21.541], [-2.068, -1.901, 21.551], [-10.092, -9.495, 21.544], [-7.08, -0.956, 22.495], [-7.086, -8.561, 22.461], [-3.068, -4.744, 22.471], [-6.078, -3.778, 23.377], [-2.063, -0.03, 23.409], [-10.096, -7.606, 23.388], [-8.091, -5.705, 23.367], [-4.073, -1.886, 23.415], [-4.076, -9.502, 23.397], [-1.048, -2.841, 24.356], [-9.092, -10.441, 24.379], [-5.064, -6.656, 24.263]]}}, {"contact_face": "(110)", "contact_strains_percent": [5.8, 5.8], "area_angstrom2": 45.6, "formula": "Ge53Hf15W19", "electron_barrier_eV": 0.47, "hole_barrier_eV": 0.19, "interface_energy_J_per_m2": 0.15, "rough_electron_barriers_at_the_semiconductors_upper_and_lower_faces_from_the_field_in_its_middle_eV": [0.35, 0.59], "depth_of_the_deepest_atom_whose_bonding_differs_from_the_bulks_angstrom": 4.0, "k_mesh": [6, 4, 1], "largest_force_eV_per_angstrom": 0.075, "relaxation_settled": true, "thickest_mixed_layer_angstrom": 2.6, "contact_atoms": 34, "contact_atoms_over_3.6_angstrom_from_the_semiconductors": 18, "structure_from_the_learned_potential": {"lattice_angstrom": [[0.0, 5.676, 0.0], [-8.027, 0.0, 0.0], [-3.406, 0.44, 40.156]], "species": ["Hf", "Hf", "W", "W", "W", "W", "Ge", "Ge", "Hf", "Hf", "Ge", "Ge", "Hf", "Ge", "Ge", "Ge", "Ge", "Ge", "Ge", "Ge", "Ge", "Ge", "Ge", "Ge", "Ge", "Ge", "Ge", "Ge", "Ge", "Ge", "Ge", "Ge", "Ge", "Ge", "Ge", "Ge", "Ge", "Ge", "Ge", "Ge", "Ge", "Ge", "Ge", "Ge", "Ge", "Ge", "Ge", "Ge", "Ge", "Ge", "Ge", "Ge", "Ge", "Ge", "Ge", "Ge", "Ge", "Ge", "Ge", "Hf", "Ge", "Hf", "Ge", "W", "Hf", "Hf", "Ge", "W", "W", "W", "W", "Hf", "Hf", "W", "W", "Hf", "W", "Hf", "W", "W", "W", "Hf", "W", "Hf", "W", "W", "W"], "cartesian_positions_angstrom": [[-0.833, 4.166, -15.233], [-2.876, 1.337, -15.171], [-5.846, 5.58, -15.043], [-5.847, 2.751, -15.025], [-7.792, 1.32, -13.781], [-3.923, 4.145, -13.704], [-1.838, 5.588, -12.961], [-1.813, 2.722, -12.904], [-7.215, 4.2, -12.591], [-4.599, 1.253, -12.494], [-4.973, 4.118, -11.276], [-6.99, 1.494, -11.286], [-2.445, 4.128, -10.643], [-2.352, 1.346, -10.181], [-8.171, 5.409, -10.111], [-4.769, 0.659, -9.647], [-5.927, 2.64, -8.157], [-2.034, 2.844, -8.065], [-4.127, 4.341, -8.094], [-7.931, 4.171, -8.003], [-6.02, 1.419, -6.02], [-2.007, 1.419, -6.02], [-4.013, 0.0, -6.02], [0.0, 0.0, -6.02], [-4.013, 4.257, -4.013], [0.0, 4.257, -4.013], [-2.007, 2.838, -4.013], [-6.02, 2.838, -4.013], [-2.007, 1.419, -2.007], [-6.02, 1.419, -2.007], [0.0, 0.0, -2.007], [-4.013, 0.0, -2.007], [0.0, 4.257, 0.0], [-4.013, 4.257, 0.0], [-6.02, 2.838, 0.0], [-2.007, 2.838, 0.0], [-6.02, 1.419, 2.007], [-2.007, 1.419, 2.007], [-4.013, 0.0, 2.007], [0.0, 0.0, 2.007], [-4.013, 4.257, 4.013], [0.0, 4.257, 4.013], [-2.007, 2.838, 4.013], [-6.02, 2.838, 4.013], [-2.007, 1.419, 6.02], [-6.02, 1.419, 6.02], [0.0, 0.0, 6.02], [-4.013, 0.0, 6.02], [-6.063, 2.88, 7.984], [-1.976, 2.874, 7.988], [-4.019, 4.237, 8.041], [-0.004, 4.328, 8.102], [-6.068, 1.422, 9.925], [-1.899, 1.454, 9.974], [-4.023, 0.091, 9.97], [-7.956, 5.512, 10.31], [-1.989, 3.128, 11.991], [-5.753, 2.696, 11.992], [-4.763, 5.062, 12.254], [-2.11, 0.121, 12.37], [-7.993, 1.81, 12.926], [-7.319, 4.712, 13.142], [-3.847, 1.93, 13.502], [-1.294, 3.228, 14.716], [-6.256, 1.852, 14.946], [-4.225, 4.697, 14.907], [-1.232, 0.303, 15.081], [-3.234, 1.818, 16.015], [-7.22, 4.598, 15.994], [-5.25, 0.357, 17.33], [-5.238, 3.201, 17.345], [-0.246, 1.798, 17.36], [-2.244, 4.561, 17.368], [-7.271, 4.608, 18.601], [-3.232, 1.771, 18.61], [-6.242, 1.768, 19.911], [-1.234, 3.187, 19.906], [-4.268, 4.606, 19.909], [-1.234, 0.347, 19.904], [-3.237, 1.766, 21.201], [-7.267, 4.608, 21.206], [-2.209, 4.607, 22.489], [-5.262, 0.348, 22.49], [-0.262, 1.767, 22.497], [-5.26, 3.188, 22.49], [-7.264, 4.605, 23.813], [-3.244, 1.771, 23.789]]}, "structure_relaxed_in_r2scan": {"lattice_angstrom": [[0.0, 5.676, 0.0], [-8.027, 0.0, 0.0], [-3.426, 0.438, 40.088]], "species": ["Hf", "Hf", "W", "W", "W", "W", "Ge", "Ge", "Hf", "Hf", "Ge", "Ge", "Hf", "Ge", "Ge", "Ge", "Ge", "Ge", "Ge", "Ge", "Ge", "Ge", "Ge", "Ge", "Ge", "Ge", "Ge", "Ge", "Ge", "Ge", "Ge", "Ge", "Ge", "Ge", "Ge", "Ge", "Ge", "Ge", "Ge", "Ge", "Ge", "Ge", "Ge", "Ge", "Ge", "Ge", "Ge", "Ge", "Ge", "Ge", "Ge", "Ge", "Ge", "Ge", "Ge", "Ge", "Ge", "Ge", "Ge", "Hf", "Ge", "Hf", "Ge", "W", "Hf", "Hf", "Ge", "W", "W", "W", "W", "Hf", "Hf", "W", "W", "Hf", "W", "Hf", "W", "W", "W", "Hf", "W", "Hf", "W", "W", "W"], "cartesian_positions_angstrom": [[-0.861, 4.159, -15.232], [-2.85, 1.302, -15.192], [-5.863, 5.553, -15.094], [-5.852, 2.731, -15.051], [-7.853, 1.323, -13.829], [-3.89, 4.14, -13.746], [-1.857, 5.61, -12.892], [-1.849, 2.726, -12.869], [-7.147, 4.179, -12.655], [-4.69, 1.23, -12.601], [-4.959, 4.112, -11.304], [-6.983, 1.515, -11.335], [-2.435, 4.114, -10.598], [-2.396, 1.357, -10.138], [-8.143, 5.429, -10.155], [-4.781, 0.644, -9.672], [-5.932, 2.619, -8.171], [-2.017, 2.863, -8.038], [-4.166, 4.33, -8.091], [-7.913, 4.212, -8.03], [-6.02, 1.419, -6.02], [-2.007, 1.419, -6.02], [-4.013, 0.0, -6.02], [0.0, 0.0, -6.02], [-4.013, 4.257, -4.013], [0.0, 4.257, -4.013], [-2.007, 2.838, -4.013], [-6.02, 2.838, -4.013], [-2.007, 1.419, -2.007], [-6.02, 1.419, -2.007], [0.0, 0.0, -2.007], [-4.013, 0.0, -2.007], [0.0, 4.257, 0.0], [-4.013, 4.257, 0.0], [-6.02, 2.838, 0.0], [-2.007, 2.838, 0.0], [-6.02, 1.419, 2.007], [-2.007, 1.419, 2.007], [-4.013, 0.0, 2.007], [0.0, 0.0, 2.007], [-4.013, 4.257, 4.013], [0.0, 4.257, 4.013], [-2.007, 2.838, 4.013], [-6.02, 2.838, 4.013], [-2.007, 1.419, 6.02], [-6.02, 1.419, 6.02], [0.0, 0.0, 6.02], [-4.013, 0.0, 6.02], [-6.051, 2.884, 7.989], [-1.952, 2.881, 7.984], [-3.998, 4.24, 8.05], [0.01, 4.346, 8.105], [-6.064, 1.411, 9.923], [-1.863, 1.45, 9.963], [-3.997, 0.111, 9.968], [-7.939, 5.472, 10.341], [-1.93, 3.161, 11.98], [-5.753, 2.727, 11.959], [-4.71, 5.012, 12.242], [-2.095, 0.174, 12.391], [-7.939, 1.778, 12.95], [-7.319, 4.707, 13.104], [-3.8, 2.002, 13.477], [-1.279, 3.147, 14.706], [-6.217, 1.81, 14.972], [-4.318, 4.622, 14.918], [-1.266, 0.255, 15.038], [-3.253, 1.785, 15.983], [-7.258, 4.557, 15.971], [-5.271, 0.322, 17.351], [-5.265, 3.176, 17.342], [-0.28, 1.781, 17.325], [-2.275, 4.549, 17.342], [-7.297, 4.597, 18.569], [-3.26, 1.746, 18.567], [-6.269, 1.754, 19.87], [-1.259, 3.167, 19.862], [-4.29, 4.576, 19.87], [-1.253, 0.325, 19.862], [-3.257, 1.744, 21.148], [-7.286, 4.585, 21.159], [-2.216, 4.587, 22.433], [-5.277, 0.326, 22.405], [-0.284, 1.744, 22.438], [-5.283, 3.165, 22.401], [-7.283, 4.581, 23.751], [-3.266, 1.749, 23.726]]}}], "notes_on_the_results": {"notes": ["at hole barriers under 0.02 eV the Fermi level is inside r²SCAN's own valence band, whose holes may hold the barrier up", "in 2 of its 3 cells the two crystals have mixed, so the interface isn't abrupt: the barrier there is that of the mixed layer found, and not of the contact's own crystal and face, and the interface energy includes the heat of that reaction, as far as this thin cell and short search let it go", "the search could add or remove atoms at the chemical potentials given, as if from a reservoir, and the interface energy includes what that gained; had the two crystals been their only source, with pure elements left over, the same cells would give 0.54 J/m², or less if those elements reacted in turn"]}, "run_times": ["structure search with the learned potential PET-MAD, 4 runs (87 to 188 atoms): 417 to 1,156 s each on 16 vCPUs (AMD EPYC).", "r²SCAN relaxation in our DFT code, 2 runs (87 to 174 atoms): 115 to 580 s each on 16 vCPUs (AMD EPYC).", "r²SCAN single point in our DFT code (174 atoms): 1,051 s on 60 vCPUs (AMD EPYC).", "r²SCAN relaxation in our DFT code (188 atoms): 411 s on 60 vCPUs (Intel Xeon).", "r²SCAN single point in our DFT code (188 atoms): 173 s on 60 vCPUs (AMD EPYC).", "r²SCAN single point in our DFT code (87 atoms): 170 s on 16 vCPUs (AMD EPYC)."]}